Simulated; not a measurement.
{"material": "amorphous Al₄₆Hf₃₂Mg₂₂ oxide", "family": "amorphous high-κ oxides", "design": {"base": "Al", "second": "Mg", "second_percent": 22, "third": "Hf", "third_percent": 32, "fourth": null, "fourth_percent": 0, "nitrogen": 0}, "nominal_atomic_percent": {"Al": 18.04, "Hf": 12.55, "Mg": 8.63, "O": 60.78}, "method": "One cell of this glass, which learned potentials quenched from the melt and DFT then relaxed. One cell's values scatter about the glass's. Springs kept the hot anions from pairing. So fast a quench leaves more disorder than a real glass has, and the composition may really crystallise or unmix. VASP then calculated the cells in r²SCAN+rVV10 at one k-point, without spin. A cell counts as relaxed if no force is over 0.15 eV/Å. A learned potential proposes how the ions follow a strain or a field, and directions in which it slides are pinned. That can leave one cell's modulus a fifth too high. The moduli are Voigt's averages, an upper bound. Neighbours are counted within 1.32 times the cation's usual distance to its three nearest anions, and their means are over the cations. The mean bond length averages each kind of bond's median. The formation energy is from the elements' crystals and molecules, whose runs had their own cutoff and k-meshes, with no correction. The electrons' responses are plain r²SCAN's. The spectrum is of independent electrons on a finer mesh, with the empty bands raised by HSE06's shift. Tauc's line is fitted where α is 30,000 to 200,000 per cm, and no gap is given where it ends well below the cells' lowest transitions. The index is at 633 nm, from ε∞ in a finite field, with that spectrum's dispersion.", "check_against_measurements": {"summary": "Against measurements on dense films and bulk glasses of oxides and oxynitrides, this method's mean error, and its root-mean-square error in a change, were: density 1% low and 5% (45 cases); Young's modulus 18% low and 21% (29 cases); index 1% high and 3% (34 cases); dielectric constant κ 3% low and 37% (76 cases); Tauc gap 13% low and 23% (31 cases, and 1 with no value). Over amorphous materials of all sorts, they were 1% high and 2% for 50 bond lengths, and 1% high and 13% for 53 coordination numbers. No formation energy or thermal conductivity was compared.", "properties": {"density": {"bar": "met", "least_change_taken_as_resolved": "12%"}, "Young's modulus": {"bar": "missed, with an error in a change of 21% (23% among films), against a bar of 11% and 64% for predicting no change", "least_change_taken_as_resolved": "26%"}, "refractive index": {"bar": "missed, with an error in a change of 4.1% among films, against a bar of 3.5% and 19% for predicting no change", "least_change_taken_as_resolved": "7%"}, "dielectric constant κ": {"bar": "missed, with an error in a change of 37% (45% among films), against a bar of 15% and 90% for predicting no change", "least_change_taken_as_resolved": "57%"}, "Tauc gap": {"bar": "missed, with an error in a change of 23%, against a bar of 9% and 39% for predicting no change", "least_change_taken_as_resolved": "26%"}, "mean bond length": {"bar": "missed, with an error in a change of 2.7% among films, against a bar of 2% and 22% for predicting no change", "least_change_taken_as_resolved": "4%"}, "mean coordination number": {"bar": "missed, with an error in a change of 13% (15% among films), against a bar of 10% and 69% for predicting no change", "least_change_taken_as_resolved": "17%"}}}, "atoms_in_the_cell": {"Al": 18, "Hf": 13, "Mg": 8, "O": 61}, "density_g_per_cm3": 5.672, "youngs_modulus_gpa": 146.583, "mean_coordination": 5.154, "mean_bond_length_angstrom": 1.97, "formation_energy_ev_per_atom": -3.356, "bulk_modulus_gpa": 117.004, "shear_modulus_gpa": 56.762, "failures": [], "structure_from_the_learned_potential": {"cubic_cell_side_angstrom": 10.517, "positions_angstrom": {"Al": [[8.099, 10.162, 1.718], [4.951, 2.096, 8.265], [3.4, 4.211, 6.613], [9.804, 6.935, 5.073], [5.866, 10.169, 3.267], [3.022, 7.162, 9.089], [1.554, 7.019, 2.741], [5.75, 6.416, 7.146], [7.486, 3.68, 6.285], [7.162, 1.839, 10.288], [7.385, 1.257, 7.01], [9.903, 0.524, 9.874], [7.028, 4.371, 0.834], [1.569, 9.094, 0.253], [3.858, 4.288, 9.804], [2.078, 2.357, 4.414], [4.664, 8.031, 4.219], [7.575, 8.845, 5.551]], "Hf": [[3.383, 9.439, 7.536], [7.541, 9.359, 8.445], [2.471, 6.731, 5.768], [7.312, 2.413, 3.328], [4.359, 2.226, 1.504], [8.55, 6.011, 7.928], [9.356, 7.14, 0.476], [2.457, 10.399, 2.909], [4.245, 5.765, 2.194], [10.186, 4.188, 2.727], [6.13, 6.979, 10.036], [9.722, 0.714, 4.563], [7.344, 5.662, 4.093]], "Mg": [[4.715, 9.343, 0.7], [9.64, 3.583, 9.444], [0.102, 3.994, 5.796], [0.781, 1.219, 7.388], [4.469, 1.349, 5.414], [0.333, 8.456, 7.998], [1.128, 5.333, 0.228], [1.454, 2.064, 0.75]], "O": [[0.013, 1.929, 8.995], [2.128, 7.551, 7.595], [3.843, 8.385, 5.834], [3.063, 3.068, 0.227], [6.219, 2.603, 7.094], [0.624, 7.792, 10.034], [7.499, 6.146, 0.794], [5.658, 6.573, 3.573], [3.596, 0.364, 1.188], [6.368, 9.961, 1.614], [1.788, 4.95, 6.453], [7.896, 4.399, 2.486], [3.414, 2.965, 5.453], [9.445, 5.212, 4.591], [6.581, 5.632, 8.55], [9.895, 7.063, 6.834], [4.523, 3.894, 2.643], [1.844, 8.571, 1.915], [6.85, 10.191, 6.671], [5.506, 1.324, 3.703], [6.069, 9.045, 9.693], [6.729, 3.755, 4.65], [8.252, 7.473, 4.496], [8.55, 0.854, 0.506], [0.893, 7.223, 4.46], [7.952, 0.34, 3.367], [4.244, 9.319, 3.088], [3.231, 6.885, 3.782], [7.117, 5.496, 6.187], [2.391, 1.963, 2.614], [1.136, 3.87, 3.963], [7.579, 0.979, 8.72], [9.181, 9.671, 5.662], [5.268, 4.868, 0.275], [2.334, 5.76, 1.736], [0.597, 1.984, 5.626], [4.262, 0.724, 7.401], [4.297, 5.71, 6.278], [0.864, 0.179, 0.293], [8.281, 2.02, 5.737], [2.692, 5.561, 9.584], [3.961, 3.573, 8.179], [4.656, 7.257, 8.397], [6.162, 9.004, 4.528], [8.172, 7.573, 9.326], [5.368, 1.886, 9.936], [9.003, 4.092, 7.272], [0.496, 10.494, 3.366], [10.434, 6.222, 1.979], [2.81, 0.598, 4.726], [9.355, 2.447, 3.319], [7.835, 3.467, 10.083], [9.035, 8.78, 1.399], [9.841, 5.542, 9.501], [4.703, 7.334, 0.876], [3.035, 8.89, 9.682], [0.225, 3.63, 0.856], [6.517, 2.516, 1.461], [7.07, 7.8, 7.028], [9.535, 9.763, 8.724], [1.571, 10.029, 7.459]]}}, "structure_relaxed_by_dft": {"cubic_cell_side_angstrom": 10.519, "positions_angstrom": {"Al": [[8.101, 10.184, 1.705], [4.958, 2.099, 8.268], [3.405, 4.206, 6.613], [9.802, 6.944, 5.08], [5.882, 10.173, 3.257], [3.0, 7.158, 9.095], [1.546, 7.016, 2.747], [5.743, 6.42, 7.144], [7.491, 3.689, 6.292], [7.164, 1.842, 10.292], [7.388, 1.262, 7.012], [9.92, 0.528, 9.872], [7.02, 4.371, 0.83], [1.574, 9.098, 0.261], [3.857, 4.282, 9.808], [2.076, 2.343, 4.424], [4.672, 8.035, 4.222], [7.579, 8.853, 5.551]], "Hf": [[3.423, 9.417, 7.564], [7.542, 9.366, 8.447], [2.477, 6.734, 5.766], [7.295, 2.422, 3.338], [4.381, 2.216, 1.502], [8.544, 6.015, 7.93], [9.359, 7.137, 0.467], [2.467, 10.397, 2.914], [4.25, 5.778, 2.201], [10.171, 4.187, 2.732], [6.126, 6.987, 10.031], [9.72, 0.719, 4.554], [7.345, 5.665, 4.093]], "Mg": [[4.71, 9.347, 0.687], [9.644, 3.585, 9.457], [0.102, 3.993, 5.796], [0.797, 1.209, 7.388], [4.456, 1.328, 5.413], [0.344, 8.471, 7.989], [1.131, 5.322, 0.24], [1.47, 2.064, 0.79]], "O": [[10.515, 1.93, 8.974], [2.125, 7.551, 7.589], [3.861, 8.373, 5.842], [3.065, 3.071, 0.241], [6.232, 2.617, 7.112], [0.635, 7.792, 10.037], [7.505, 6.141, 0.781], [5.659, 6.583, 3.575], [3.581, 0.361, 1.176], [6.361, 10.013, 1.586], [1.794, 4.949, 6.445], [7.883, 4.399, 2.486], [3.41, 2.948, 5.466], [9.441, 5.218, 4.591], [6.57, 5.636, 8.549], [9.888, 7.068, 6.84], [4.577, 3.905, 2.627], [1.838, 8.572, 1.926], [6.871, 10.194, 6.661], [5.491, 1.326, 3.695], [6.044, 9.048, 9.67], [6.738, 3.767, 4.664], [8.247, 7.475, 4.505], [8.568, 0.869, 0.496], [0.891, 7.217, 4.462], [7.934, 0.341, 3.362], [4.256, 9.319, 3.08], [3.233, 6.891, 3.785], [7.128, 5.508, 6.194], [2.437, 1.968, 2.635], [1.118, 3.844, 3.962], [7.548, 0.969, 8.727], [9.197, 9.665, 5.651], [5.268, 4.872, 0.264], [2.33, 5.752, 1.755], [0.589, 1.967, 5.625], [4.285, 0.711, 7.412], [4.305, 5.703, 6.274], [0.87, 0.186, 0.29], [8.276, 2.02, 5.73], [2.689, 5.556, 9.593], [3.952, 3.566, 8.183], [4.636, 7.266, 8.389], [6.169, 9.009, 4.521], [8.165, 7.578, 9.326], [5.364, 1.897, 9.949], [9.013, 4.097, 7.267], [0.495, 0.025, 3.33], [10.428, 6.221, 1.982], [2.8, 0.577, 4.741], [9.337, 2.444, 3.319], [7.834, 3.471, 10.079], [9.01, 8.785, 1.379], [9.838, 5.545, 9.516], [4.701, 7.334, 0.879], [3.041, 8.883, 9.698], [0.227, 3.62, 0.866], [6.534, 2.509, 1.456], [7.063, 7.801, 7.029], [9.542, 9.763, 8.729], [1.611, 10.035, 7.501]]}}, "run_times": ["melt and quench on the learned potential PET-MAD-S 1.6 (with VASP's single points, to correct its pressure), 6 runs (97 to 102 atoms): 5,331 to 6,531 s each on 4 vCPUs (AMD EPYC).", "r²SCAN+rVV10 relaxation in VASP, 6 runs (97 to 102 atoms): 296 to 648 s each on 16 vCPUs (AMD EPYC, Intel Xeon).", "r²SCAN response to a field in VASP, 4 runs (97 to 102 atoms): 639 to 1,413 s each on 16 vCPUs (AMD EPYC).", "r²SCAN+rVV10 force constants in VASP, 4 runs (97 to 102 atoms): 523 to 580 s each on 16 vCPUs (AMD EPYC, Intel Xeon).", "r²SCAN+rVV10 elastic constants in VASP, 6 runs (97 to 102 atoms): 640 to 1,144 s each on 16 vCPUs (AMD EPYC, Intel Xeon).", "HSE06 levels in VASP, 4 runs (97 to 102 atoms): 163 to 367 s each on 16 vCPUs (AMD EPYC, Intel Xeon).", "r²SCAN optical spectrum in VASP, 4 runs (97 to 102 atoms): 549 to 809 s each on 16 vCPUs (AMD EPYC)."]}